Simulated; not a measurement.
{"property": "formation energy and charge levels of a defect in a 2D semiconductor or insulator", "host": "monolayer SnS₂ (1T)", "formula": "SnS2", "defect": "a vacancy on a site of Sn", "symbol": "v_Sn", "series": ["Atoms on a site of Sn, in monolayer SnS₂, with what is put in changing", "Monolayers with a vacancy on the site of a cation, with the host changing"], "method": "Plane-wave PAW DFT in our DFT code, on a free-standing monolayer that repeats only in its plane, with no symmetry and no vibrations. r²SCAN+rVV10 made 85 rough relaxations in a cell of 36 sites at one k-point, from different sites, remade bonds, random moves and net spins, and from the lowest neutral shapes among 120 relaxations in the learned potential PET-MAD and in another. r²SCAN+rVV10 relaxed the lowest few at each charge in the main cell of 108 sites at Γ, and HSE06, which has no dispersion here, relaxed the lowest few of those, and each charge's shape at the next. r²SCAN+rVV10 also tried HSE06's lowest. rev-vdW-DF2 relaxed only r²SCAN+rVV10's lowest, or failing that HSE06's. Each of these three functionals has its own lattice, which is held. Forces were brought under 0.025 eV/Å. The charges from −2 to +2 were tried. The screened hybrid is a single point on HSE06's structure. It is r²SCAN with a share of exact exchange that follows the sheet's calculated screening, from 13% at short range to 100% at long range. Spin–orbit coupling is only in the values that name it, which are single points with any moment along the normal. Each listed charge's lowest state in the main cell was tested by our DFT code's search for lower electronic states. A charged cell is corrected to a lone defect by our own form of the dielectric-slab correction (after Komsa and others, Phys. Rev. X 4, 031044), with r²SCAN+rVV10's static polarisabilities and the far atoms' potentials.", "lab_check_and_known_error": "This kind missed its lab check for levels, sites and ionisation energies, and passed it for the type of doping. The levels were measured by tunnelling in Mo and W dichalcogenides on substrates, while these sheets are free, and are themselves uncertain by 0.1 to 0.35 eV. With spin–orbit shifts added, HSE06's one-electron levels missed 21 measured depths by 0.30 eV on average (14% of the gap, against a mark of 10%), mostly by being shallower, and ordered 87% of clearly different pairs rightly. Its charge transition levels missed 12 by 0.29 eV (15%), the screened hybrid's by 0.27 (14%), and both ordered only 55% rightly. HSE06 had the measured type of doping in 24 of 26 cases, and the site, shape or spin in 10 of 14, some of them measured on thicker crystals, and two hosts' ionisation energies missed by 3% on average. Before doubtful measurements were set aside those were 25 of 29, 10 of 15 and, for three hosts, 6%. No formation energy was checked against a measurement. In r²SCAN+rVV10, and mostly in Mo and W dichalcogenides, a cell about twice as large moved formation energies and levels by 0.02 eV on average (under 1% of the mean energy or gap), though a shallow carrier's can move by 0.2. In that functional VASP repeated 49 formation energies to 0.02 eV on average (0.7% of their mean size), and 99 levels to under 0.01 eV (0.3% of the gap). In 59 cases from across this kind, a search with three times the starts found an HSE06 state that was over 0.1 eV lower (4% of a typical gap) at 10 of 195 charges, by up to 0.85 eV, though at none in a Mo or W dichalcogenide.", "definitions": "A defect counts as named while its guests stay near their sites and no other atom leaves its own by most of a bond. Other defects of the same atoms, such as swaps, weren't searched in full. Charge transition levels are thermodynamic, between the lowest shapes and spins found at each charge, and include the weakly screened energy of charging a sheet in vacuum. Of the band gaps, only the screened hybrid's and G₀W₀'s have that energy too, so a level just beyond another method's edge (a negative depth) can be inside a free sheet's gap. The screened hybrid's depths can be a few tenths of an eV too large, as its gap is mostly wider than G₀W₀'s and lacks spin–orbit coupling. A substrate or a dielectric would narrow the gap, and make donors and acceptors shallower. A carrier spreads over the cell if its mean weight on the outer half of the atoms is over 60% of that on all. A charge that is only such a carrier isn't counted, and a method that doesn't hold a charge has no value for its levels. A defect that is positive at mid-gap acts as a donor, and one that is negative as an acceptor, while a neutral one may still be a deep trap. There two charges are given where a level lies within 0.1 eV, and a neutral defect's spread carrier counts as given up. The screening length is 2π times the in-plane polarisability. One-electron levels are Kohn–Sham eigenvalues above that method's valence band, aligned by the far atoms with no charge correction. They're among the ten bands on either side of the last filled one, less those that spread over the cell. Without spin or spin–orbit coupling each holds two electrons. HSE06's solid reservoirs have r²SCAN+rVV10's cells, which are scaled to its own minimum unless they hold layers, chains or molecules. In a limit that is rich in one of the host's elements, the monolayer sets the other's, and no further compound is considered. A method in which the monolayer is unstable against its elements has no such limits. Heights count from the bent sheet, and nearest atoms are in Å from the defect's middle, with z along the normal. Moments are Hirshfeld's. A small v is a vacancy.", "notes": ["In HSE06 and r²SCAN+rVV10 neutral v_Sn is metastable, since the same atoms are lower as another defect, which is described at the end. No barrier between them was calculated, and no other neutral value is of that form.", "v_Sn(+2) bends or strains the whole cell, so its energy depends on the cell's size.", "v_Sn(+1) bends or strains the whole cell, so its energy depends on the cell's size.", "v_Sn(-1) is counted, in r²SCAN+rVV10 and the runs that start from it, with another shape. There: A site of Sn is empty, and around it S–S is 2.13, 3.19, 3.35 (×2), 3.57 (×2), 3.64 (×2), 3.84 (×2) and 3.88 (×2) Å, against 3.61 and 3.66 Å in the perfect sheet. Of the host's atoms, these have drawn together: S–S from 3.61 to 2.13 Å. The sheet bends by 0.4 Å across the cell.", "The charge +3 wasn't tried, and may be stable too.", "In HSE06 and the screened hybrid the charge -1 is stable over less than 0.15 eV, which is within the method's error.", "In HSE06 the charge -2 is stable over less than 0.15 eV, which is within the method's error."], "host_values": {"lattice_constants_Å": {"HSE06": [3.66], "r²SCAN+rVV10": [3.655], "rev-vdW-DF2": [3.683]}, "bonds_in_HSE06_Å": {"Sn–S": [2.56]}, "band_gap_eV": {"HSE06": 2.52, "screened hybrid": 3.58, "r²SCAN+rVV10": 1.95, "rev-vdW-DF2": 1.48, "r²SCAN+rVV10 with spin–orbit coupling": 1.96, "G₀W₀ from r²SCAN, on HSE06's structure": 3.38}, "valence_band_from_the_vacuum_eV": {"HSE06": -7.44, "screened hybrid": -8.03, "r²SCAN+rVV10": -7.11, "rev-vdW-DF2": -6.95, "r²SCAN+rVV10 with spin–orbit coupling": -7.11}, "static_screening_length_in_r²SCAN+rVV10_Å": 46.2, "carriers_trapped_by_the_perfect_sheet": {"about": "In the same cells and methods, the sheet with no defect was searched for a pair of holes or of electrons that traps itself, from joined atoms and broken bonds, and in HSE06 for a single carrier, from a few distortions. A positive depth means that they are lower trapped than in the band, and a negative one that the state is metastable. No barrier to trapping was calculated, and none of this was checked against a measurement.", "states": [{"carriers": "two holes", "structure_in_HSE06": "Of the host's atoms, these have drawn together: S–S from 3.66 to 2.11 Å. Of the host's atoms, these have drawn apart: S–Sn from 2.56 to 3.73 Å and S–Sn from 2.56 to 3.74 Å. The sheet bends by 0.2 Å across the cell.", "transition": "(+2/0)", "above_the_valence_band_eV": {"HSE06": 0.08, "screened hybrid": 0.51, "r²SCAN+rVV10": -0.37}}]}, "formation_energy_eV_per_formula_unit": {"HSE06": -1.36, "r²SCAN+rVV10": -1.38, "rev-vdW-DF2": -1.11}}, "formation_energy_when_neutral_eV": {"caution": "Some of these results are doubtful; see the notes after them.", "from α-Sn": {"HSE06": 4.18, "r²SCAN+rVV10": 4.45, "rev-vdW-DF2": 3.87}, "Sn-rich": {"HSE06": 4.18, "r²SCAN+rVV10": 4.45, "rev-vdW-DF2": 3.87}, "S-rich": {"HSE06": 2.82, "r²SCAN+rVV10": 3.07, "rev-vdW-DF2": 2.76}, "notes_on_the_results": {"caution": ["At the charge 0 the same atoms were 0.6 eV lower as another defect, in HSE06, which isn't counted. The defect bends or strains the whole cell, so its energies depend on the cell's size, and a substrate would change them."]}}, "charge_with_the_Fermi_level_at_mid_gap": {"HSE06": "0", "screened hybrid": "0", "r²SCAN+rVV10": "0", "rev-vdW-DF2": "0"}, "charges_stable_within_the_gap": {"HSE06": [2, 0, -1, -2], "screened hybrid": [2, 0, -1, -2]}, "charge_transition_levels": [{"transition": "(+2/+1)", "caution": "Some of these results are doubtful; see the notes after them.", "from_the_vacuum_eV": {"HSE06": -6.71, "screened hybrid": -6.89, "r²SCAN+rVV10": -6.97, "rev-vdW-DF2": -6.89, "r²SCAN+rVV10 with spin–orbit coupling": -6.96}, "above_the_valence_band_eV": {"HSE06": 0.73, "screened hybrid": 1.13, "r²SCAN+rVV10": 0.14, "rev-vdW-DF2": 0.05, "r²SCAN+rVV10 with spin–orbit coupling": 0.15}, "below_the_conduction_band_eV": {"HSE06": 1.79, "screened hybrid": 2.45, "r²SCAN+rVV10": 1.81, "rev-vdW-DF2": 1.43, "r²SCAN+rVV10 with spin–orbit coupling": 1.81}, "notes_on_the_results": {"caution": ["At the charge +2 the same atoms were 0.7 eV lower as another defect, in r²SCAN+rVV10's rough search, which isn't counted. In HSE06 the charge +1 is never the lowest (negative U)."]}}, {"transition": "(+1/0)", "caution": "Some of these results are doubtful; see the notes after them.", "from_the_vacuum_eV": {"HSE06": -6.81, "screened hybrid": -6.9, "r²SCAN+rVV10": -6.76, "rev-vdW-DF2": -6.67, "r²SCAN+rVV10 with spin–orbit coupling": -6.76}, "above_the_valence_band_eV": {"HSE06": 0.63, "screened hybrid": 1.13, "r²SCAN+rVV10": 0.35, "rev-vdW-DF2": 0.28, "r²SCAN+rVV10 with spin–orbit coupling": 0.35}, "below_the_conduction_band_eV": {"HSE06": 1.89, "screened hybrid": 2.46, "r²SCAN+rVV10": 1.6, "rev-vdW-DF2": 1.21, "r²SCAN+rVV10 with spin–orbit coupling": 1.6}, "notes_on_the_results": {"caution": ["At the charge 0 the same atoms were 0.6 eV lower as another defect, in HSE06, which isn't counted. In HSE06 the charge +1 is never the lowest (negative U)."]}}, {"transition": "(0/-1)", "caution": "Some of these results are doubtful; see the notes after them.", "from_the_vacuum_eV": {"HSE06": -5.03, "screened hybrid": -5.15, "r²SCAN+rVV10": -5.16, "rev-vdW-DF2": -5.16, "r²SCAN+rVV10 with spin–orbit coupling": -5.15}, "above_the_valence_band_eV": {"HSE06": 2.41, "screened hybrid": 2.87, "r²SCAN+rVV10": 1.96, "rev-vdW-DF2": 1.79, "r²SCAN+rVV10 with spin–orbit coupling": 1.96}, "below_the_conduction_band_eV": {"HSE06": 0.11, "screened hybrid": 0.71, "r²SCAN+rVV10": 0.0, "rev-vdW-DF2": -0.3, "r²SCAN+rVV10 with spin–orbit coupling": 0.0}, "notes_on_the_results": {"caution": ["At the charge -1, r²SCAN+rVV10 has another shape or spin than HSE06, and rev-vdW-DF2 starts from that. At the charge 0 the same atoms were 0.6 eV lower as another defect, in HSE06, which isn't counted."]}}, {"transition": "(-1/-2)", "caution": "Some of these results are doubtful; see the notes after them.", "from_the_vacuum_eV": {"HSE06": -5.02, "screened hybrid": -5.08, "r²SCAN+rVV10": -4.99, "rev-vdW-DF2": -5.04, "r²SCAN+rVV10 with spin–orbit coupling": -4.99}, "above_the_valence_band_eV": {"HSE06": 2.42, "screened hybrid": 2.94, "r²SCAN+rVV10": 2.12, "rev-vdW-DF2": 1.91, "r²SCAN+rVV10 with spin–orbit coupling": 2.12}, "below_the_conduction_band_eV": {"HSE06": 0.1, "screened hybrid": 0.64, "r²SCAN+rVV10": -0.17, "rev-vdW-DF2": -0.42, "r²SCAN+rVV10 with spin–orbit coupling": -0.17}, "notes_on_the_results": {"caution": ["At the charge -1, r²SCAN+rVV10 has another shape or spin than HSE06, and rev-vdW-DF2 starts from that."]}}, {"transition": "(+2/0)", "caution": "Some of these results are doubtful; see the notes after them.", "from_the_vacuum_eV": {"HSE06": -6.76, "screened hybrid": -6.9, "r²SCAN+rVV10": -6.87, "rev-vdW-DF2": -6.78, "r²SCAN+rVV10 with spin–orbit coupling": -6.86}, "above_the_valence_band_eV": {"HSE06": 0.68, "screened hybrid": 1.13, "r²SCAN+rVV10": 0.25, "rev-vdW-DF2": 0.16, "r²SCAN+rVV10 with spin–orbit coupling": 0.25}, "below_the_conduction_band_eV": {"HSE06": 1.84, "screened hybrid": 2.46, "r²SCAN+rVV10": 1.71, "rev-vdW-DF2": 1.32, "r²SCAN+rVV10 with spin–orbit coupling": 1.71}, "notes_on_the_results": {"caution": ["At the charge +2 the same atoms were 0.7 eV lower as another defect, in r²SCAN+rVV10's rough search, which isn't counted. At the charge 0 the same atoms were 0.6 eV lower as another defect, in HSE06, which isn't counted."]}}], "agreement_of_the_methods": "HSE06, r²SCAN+rVV10 and rev-vdW-DF2 agree on the sign of the formation energy from the elements, and span 0.58 eV, or 13% of the largest. HSE06, screened hybrid, r²SCAN+rVV10 and rev-vdW-DF2 agree on its charge at mid-gap. From the vacuum, the 4 functionals' (+2/+1) levels span 0.26 eV, or 10% of HSE06's gap. From the vacuum, the 4 functionals' (+1/0) levels span 0.23 eV, or 9% of HSE06's gap. From the vacuum, the 4 functionals' (0/-1) levels span 0.13 eV, or 5% of HSE06's gap. From the vacuum, the 4 functionals' (-1/-2) levels span 0.09 eV, or 4% of HSE06's gap. From the vacuum, the 4 functionals' (+2/0) levels span 0.14 eV, or 6% of HSE06's gap.", "states": [{"charge": 2, "method": "HSE06", "net_spin_μB": 0, "structure": "One S lies 0.62 Å inwards and 0.90 Å sideways from a site of S, with 2 S at 2.04 and 2.12 Å. From it, that site's other neighbours are 2 Sn at 3.11 and 3.17 Å. One S lies 0.62 Å inwards and 0.89 Å sideways from a site of S, with 2 S at 2.04 and 2.12 Å. From it, that site's other neighbours are 2 Sn at 3.11 and 3.17 Å. A site of Sn is empty, and around it S–S is 2.97, 3.59 (×2) and 3.67 (×2) Å, against 3.59 and 3.66 Å in the perfect sheet. The sheet bends by 0.6 Å across the cell.", "Bader_charges_e": ["S -0.06", "S -0.06"], "one_electron_levels_in_the_gap_eV": {"HSE06": ["0.02: filled, 93% on S, 7% on Sn", "0.17: filled, 95% on S, 5% on Sn", "0.23: filled, 94% on S, 6% on Sn", "2.33: empty, 65% on S, 35% on Sn"], "r²SCAN+rVV10 with spin–orbit coupling": ["0.10 (×2): filled", "0.17 (×2): filled", "0.32 (×2): filled", "1.71 (×2): empty"]}, "charge_correction_eV": 2.38, "nearest_atoms": ["S 0.70 0.82 -0.85", "S -0.36 -1.02 -0.85", "S -0.14 1.80 0.73", "S -1.62 -0.78 0.73", "Sn 1.55 3.64 0.14", "Sn -2.38 -3.16 0.15", "Sn 3.39 0.05 0.64", "Sn 1.65 -2.96 0.65", "S 1.70 -0.98 2.06", "S -2.41 1.39 -2.13", "S 4.97 1.15 -1.12", "S 1.49 -4.88 -1.11", "S -0.16 4.41 -1.60", "S -3.90 -2.07 -1.60", "S 3.25 -1.88 -1.01", "S -2.12 -5.07 -1.38", "S 3.33 4.37 -1.38", "S 3.20 2.40 1.60", "S -0.47 -3.97 1.61", "Sn -2.27 3.33 -0.65", "Sn -4.02 0.30 -0.65"]}, {"charge": 1, "method": "HSE06", "net_spin_μB": 1, "structure": "A site of Sn is empty, and around it S–S is 2.06 (×2), 2.83, 2.98, 3.58 (×3), 3.60, 3.64 (×2) and 3.67 (×2) Å, against 3.59 and 3.66 Å in the perfect sheet. Of the host's atoms, these have drawn together: S–S from 3.59 to 2.06 Å (×2). The sheet bends by 0.6 Å across the cell.", "largest_moments_μB": ["S 0.25", "S 0.25", "S 0.16", "S 0.16"], "one_electron_levels_in_the_gap_eV": {"HSE06": ["0.06: up, filled, 93% on S, 7% on Sn", "0.17: up, filled, 93% on S, 7% on Sn", "0.30: up, filled, 95% on S, 5% on Sn", "0.50: up, filled, 92% on S, 8% on Sn", "0.11: down, filled, 93% on S, 7% on Sn", "0.18: down, filled, 93% on S, 7% on Sn", "0.31: down, filled, 95% on S, 5% on Sn", "1.65: down, empty, 89% on S, 11% on Sn"], "r²SCAN+rVV10 with spin–orbit coupling": ["0.03: filled", "0.07: filled", "0.27 (×2): filled", "0.42 (×3): filled", "0.98: empty", "1.79: empty"]}, "charge_correction_eV": 0.59, "nearest_atoms": ["S 1.31 0.88 -0.80", "S -0.10 -1.58 -0.80", "S 0.21 1.60 0.79", "S -1.27 -0.99 0.79", "S -2.02 1.16 -2.09", "S 2.06 -1.19 2.10", "Sn 1.87 -3.08 0.57", "Sn 3.60 -0.07 0.57", "Sn -1.86 3.09 -0.60", "Sn -3.62 0.07 -0.60", "Sn 1.92 3.37 0.07", "Sn -1.96 -3.35 0.07"], "next_states_found": [{"higher_by_eV": {"HSE06": 0.15}, "net_spin_μB": 1, "structure": "One S lies 1.32 Å along the normal and 0.45 Å sideways from a site of Sn, with 2 S at 2.02 and 2.12 Å. From it, that site's other neighbours are 3 S at 2.75, 3.75 and 3.79 Å. One S lies 0.88 Å inwards and 0.77 Å sideways from a site of S, with 1 S at 2.12 Å and 1 Sn at 2.58 Å. From it, that site's other neighbours are 1 Sn at 2.93 Å. A site of S is empty, and around it Sn–Sn is 4.04 Å, against 3.66 Å in the perfect sheet. The sheet bends by 0.4 Å across the cell."}]}, {"charge": 0, "method": "HSE06", "net_spin_μB": 0, "structure": "A site of Sn is empty, and around it S–S is 2.13 (×2), 3.26 (×2), 3.63 (×4) and 3.69 (×4) Å, against 3.59 and 3.66 Å in the perfect sheet. Of the host's atoms, these have drawn together: S–S from 3.59 to 2.13 Å (×2). The sheet bends by 0.5 Å across the cell.", "one_electron_levels_in_the_gap_eV": {"HSE06": ["0.01: filled, 94% on S, 6% on Sn", "0.07: filled, 93% on S, 7% on Sn", "0.28: filled, 93% on S, 7% on Sn", "0.36: filled, 95% on S, 5% on Sn", "0.47: filled, 92% on S, 8% on Sn"], "r²SCAN+rVV10 with spin–orbit coupling": ["0.02 (×2): filled", "0.06 (×2): filled", "0.37 (×2): filled", "0.49 (×4): filled"]}, "nearest_atoms": ["S 1.41 -1.07 0.82", "S 0.23 -1.75 -0.82", "S -1.41 1.07 -0.82", "S -0.23 1.76 0.82", "S 2.00 1.16 -2.06", "S -2.00 -1.15 2.06", "Sn 3.54 0.01 -0.54", "Sn -1.78 -3.06 0.54", "Sn -3.54 -0.01 0.54", "Sn 1.78 3.06 -0.54", "Sn 1.95 -3.38 0.00", "Sn -1.95 3.39 0.00"], "next_states_found": [{"higher_by_eV": {"HSE06": 0.22}, "net_spin_μB": 0, "structure": "One S lies 0.81 Å inwards and 0.79 Å sideways from a site of S, with 1 S at 2.13 Å and 1 Sn at 2.48 Å. From it, that site's other neighbours are 1 Sn at 3.11 Å. A site of Sn is empty, and around it S–S is 2.00, 3.52, 3.55, 3.57, 3.68, 3.76, 3.89 and 4.10 Å, against 3.59 and 3.66 Å in the perfect sheet. Those two sites are 2.56 Å apart. Of the host's atoms, these have drawn together: S–S from 3.66 to 2.00 Å. Of the host's atoms, these have drawn apart: S–Sn from 2.56 to 3.25 Å and S–Sn from 2.56 to 3.39 Å. The sheet bends by 0.5 Å across the cell."}, {"higher_by_eV": {"HSE06": 0.98}, "net_spin_μB": 2, "structure": "A site of Sn is empty, and around it S–S is 1.95, 3.46, 3.58 (×2), 3.63 (×2), 3.76 (×3) and 3.79 (×3) Å, against 3.59 and 3.66 Å in the perfect sheet. Of the host's atoms, these have drawn together: S–S from 3.66 to 1.95 Å. Of the host's atoms, these have drawn apart: S–Sn from 2.56 to 3.72 Å and S–Sn from 2.56 to 3.73 Å."}]}, {"charge": -1, "method": "HSE06", "net_spin_μB": 1, "structure": "A site of Sn is empty, and around it S–S is 1.95, 3.55, 3.63 (×2), 3.71 (×2), 3.78 (×2), 3.82 (×2) and 3.88 (×2) Å, against 3.59 and 3.66 Å in the perfect sheet. Of the host's atoms, these have drawn together: S–S from 3.66 to 1.95 Å. Of the host's atoms, these have drawn apart: S–Sn from 2.56 to 3.65 Å and S–Sn from 2.56 to 3.66 Å. The sheet bends by 0.2 Å across the cell.", "largest_moments_μB": ["S 0.44", "S 0.44"], "one_electron_levels_in_the_gap_eV": {"HSE06": ["0.08: up, filled, 93% on S, 7% on Sn", "0.12 (×2): up, filled, 92% on S, 8% on Sn", "0.28: up, filled, 92% on S, 8% on Sn", "0.47: up, filled, 94% on S, 6% on Sn", "0.59: up, filled, 96% on S", "0.72: up, filled, 95% on S, 5% on Sn", "0.10: down, filled, 92% on S, 8% on Sn", "0.13 (×2): down, filled, 92% on S, 8% on Sn", "0.31: down, filled, 93% on S, 7% on Sn", "0.40: down, filled, 92% on S, 8% on Sn", "0.48: down, filled, 94% on S, 6% on Sn", "0.74: down, filled, 95% on S, 5% on Sn", "2.36: down, empty, 96% on S"], "r²SCAN+rVV10 with spin–orbit coupling": ["0.07 (×2): filled", "0.12 (×2): filled", "0.16: filled", "0.36: filled", "0.48: filled", "0.54: filled", "0.63 (×3): filled", "1.46: empty"]}, "charge_correction_eV": 0.61, "nearest_atoms": ["S -1.61 -0.20 1.52", "S -0.63 1.49 1.52", "S 1.76 1.03 -1.28", "S -0.01 -2.04 -1.29", "S 2.07 -1.20 1.75", "S -2.08 1.20 -1.79", "Sn 3.51 -0.02 0.16", "Sn 1.77 -3.03 0.16", "Sn -3.64 0.16 -0.25", "Sn -1.95 3.07 -0.25", "Sn -1.73 -3.36 -0.32", "Sn 2.04 3.18 -0.32"], "next_states_found": [{"higher_by_eV": {"HSE06": 0.06}, "net_spin_μB": 1, "structure": "A site of Sn is empty, and around it S–S is 2.13, 3.07, 3.39 (×2), 3.60 (×2), 3.66 (×2), 3.82 (×2) and 3.88 (×2) Å, against 3.59 and 3.66 Å in the perfect sheet. Of the host's atoms, these have drawn together: S–S from 3.59 to 2.13 Å. The sheet bends by 0.5 Å across the cell."}]}, {"charge": -2, "method": "HSE06", "net_spin_μB": 0, "structure": "A site of Sn is empty, and around it S–S is 2.13, 3.56 (×2), 3.60 (×4), 3.76, 3.96 (×2) and 4.04 (×2) Å, against 3.59 and 3.66 Å in the perfect sheet. Of the host's atoms, these have drawn together: S–S from 3.59 to 2.13 Å. The sheet bends by 0.3 Å across the cell.", "one_electron_levels_in_the_gap_eV": {"HSE06": ["0.08 (×2): filled, 92% on S, 8% on Sn", "0.15 (×2): filled, 92% on S, 8% on Sn", "0.19: filled, 93% on S, 7% on Sn", "0.28: filled, 92% on S, 8% on Sn", "0.33: filled, 92% on S, 8% on Sn", "0.60: filled, 94% on S, 6% on Sn", "0.75: filled, 95% on S, 5% on Sn", "1.01: filled, 95% on S, 5% on Sn"], "r²SCAN+rVV10 with spin–orbit coupling": ["0.10 (×2): filled", "0.17 (×4): filled", "0.21 (×2): filled", "0.35 (×4): filled", "0.74 (×2): filled", "0.86 (×2): filled", "1.14 (×2): filled"]}, "charge_correction_eV": 2.42, "nearest_atoms": ["S -1.33 -1.03 0.85", "S -0.23 -1.67 -0.85", "S 2.02 1.08 -1.44", "S -0.07 2.29 1.44", "S -2.00 1.25 -1.86", "S 2.08 -1.11 1.86", "Sn 1.75 3.03 0.00", "Sn -1.73 3.05 -0.18", "Sn 3.51 0.03 0.18", "Sn 1.81 -3.03 0.42", "Sn -3.53 0.06 -0.42", "Sn -1.92 -3.32 0.01"], "next_states_found": [{"higher_by_eV": {"HSE06": 0.39}, "net_spin_μB": 0, "structure": "A site of Sn is empty, and around it S–S is 2.08, 3.65 (×2), 3.75 (×2), 3.78, 3.83 (×2), 4.01 (×2) and 4.15 (×2) Å, against 3.59 and 3.66 Å in the perfect sheet. Of the host's atoms, these have drawn together: S–S from 3.66 to 2.08 Å. Of the host's atoms, these have drawn apart: S–Sn from 2.56 to 3.48 Å and S–Sn from 2.56 to 3.49 Å. The sheet bends by 0.2 Å across the cell."}]}], "lowest_neutral_shapes_of_the_search": [{"method": "r²SCAN+rVV10, roughly, in the small cell", "above_the_lowest_eV": 0.0, "net_spin_μB": 0, "structure": "A site of Sn is empty, and around it S–S is 2.15 (×2), 3.22 (×2), 3.60 (×4) and 3.69 (×4) Å, against 3.61 and 3.66 Å in the perfect sheet. Of the host's atoms, these have drawn together: S–S from 3.61 to 2.15 Å (×2). The sheet bends by 0.3 Å across the cell."}, {"method": "r²SCAN+rVV10, roughly, in the small cell", "above_the_lowest_eV": 0.18, "net_spin_μB": 0, "structure": "One S lies 0.36 Å inwards and 0.99 Å sideways from a site of S, with 2 S at 2.00 and 2.20 Å. From it, that site's other neighbours are 2 Sn at 3.04 and 3.28 Å. One S lies 0.78 Å inwards and 0.69 Å sideways from a site of S, with 1 S at 2.20 Å and 2 Sn at 2.54 and 2.85 Å. A site of Sn is empty, and around it S–S is 3.47, 3.70 (×2), 3.88 and 3.94 Å, against 3.61 and 3.66 Å in the perfect sheet. Of the host's atoms, these have drawn apart: S–Sn from 2.57 to 3.35 Å. The sheet bends by 0.3 Å across the cell."}, {"method": "r²SCAN+rVV10, roughly, in the small cell", "above_the_lowest_eV": 0.22, "net_spin_μB": 0, "structure": "A site of Sn is empty, and around it S–S is 2.13, 3.33, 3.51, 3.58, 3.62, 3.70, 3.72, 3.75, 3.81, 4.07, 4.38 and 4.92 Å, against 3.61 and 3.66 Å in the perfect sheet. Of the host's atoms, these have drawn together: S–S from 3.66 to 2.08 Å and S–S from 3.61 to 2.13 Å. Of the host's atoms, these have drawn apart: S–Sn from 2.57 to 3.15 Å and S–Sn from 2.57 to 3.60 Å. The sheet bends by 0.3 Å across the cell."}], "the_same_neutral_atoms_as_another_defect": {"lower_by_eV": {"HSE06": 0.6, "r²SCAN+rVV10": 0.59}, "method": "HSE06", "net_spin_μB": 0, "structure": "One S lies 0.90 Å along the normal and 0.11 Å sideways from a site of Sn, with 2 S at 2.08 Å. From it, that site's other neighbours are 3 S at 3.17 (×2) and 3.31 Å. A site of S is empty, and around it Sn–Sn is 4.10 Å, against 3.66 Å in the perfect sheet. Those two sites are 2.56 Å apart. The sheet bends by 0.2 Å across the cell."}, "run_times": ["r²SCAN+rVV10 single point in our DFT code (36 atoms): 12 s on 4 vCPUs (AMD EPYC).", "r²SCAN+rVV10 rough relaxations of the search, up to eight in turn, in our DFT code, 16 runs (35 atoms): 17 to 781 s each on 4 vCPUs (AMD EPYC, Intel Xeon).", "relaxations with a learned potential, and not DFT (35 atoms): 9 s on one shared H100.", "relaxations with the learned potential PET-MAD, and not DFT (35 atoms): 152 s on 16 vCPUs (AMD EPYC).", "r²SCAN+rVV10 single point in our DFT code, 7 runs (107 to 108 atoms): 25 to 71 s each on 16 vCPUs (AMD EPYC).", "r²SCAN+rVV10 relaxation in our DFT code, 14 runs (107 atoms): 47 to 249 s each on 16 vCPUs (AMD EPYC).", "HSE06 single point in our DFT code (108 atoms): 14 s on one H100.", "HSE06 relaxation in our DFT code, 17 runs (107 atoms): 11 to 29 s each on one H200.", "r²SCAN+rVV10 search for a lower electronic state in our DFT code, 7 runs (107 atoms): 75 to 105 s each on 16 vCPUs (AMD EPYC).", "HSE06 search for a lower electronic state in our DFT code, 6 runs (107 atoms): 23 to 35 s each on one H200.", "screened hybrid single point in our DFT code (108 atoms): 26 s on one H200.", "screened hybrid single point with a search for a lower electronic state in our DFT code, 4 runs (107 atoms): 31 to 67 s each on one H200.", "rev-vdW-DF2 single point in our DFT code (108 atoms): 23 s on 16 vCPUs (AMD EPYC).", "rev-vdW-DF2 relaxation with a search for a lower electronic state in our DFT code, 5 runs (107 atoms): 49 to 156 s each on 16 vCPUs (AMD EPYC).", "r²SCAN+rVV10 spin–orbit single point in our DFT code (108 atoms): 13 s on one H200.", "r²SCAN+rVV10 spin–orbit single point with a search for a lower electronic state in our DFT code, 5 runs (107 atoms): 9 to 23 s each on one H200.", "HSE06 search for a lower electronic state in our DFT code (107 atoms): 568 s on 16 vCPUs (AMD EPYC).", "screened hybrid single point with a search for a lower electronic state in our DFT code (107 atoms): 40 s on one H100."]}